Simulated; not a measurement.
{"formula": "ThNpS2", "space_group": "R-3m", "property": "relaxed structure and formation energy", "method": {"name": "r²SCAN", "program": "dft", "known_error": "On compounds of Pa to Cm in our tests, with or without rVV10, it missed over 50 measured formation enthalpies by 0.07 to 0.08 eV per atom and 147 volumes by 2.2% on average."}, "notes": ["A learned potential took the relaxation's first steps, and DFT finished it. No distortion of lower symmetry was looked for, except any that an order of spins or orbitals brings, so the crystal may be unstable against one.", "The values with spin–orbit coupling rest on a further run, with no atom moved and the spins started along c. All the others leave it out. With Pa to Cm we haven't tested the coupling's effect on the formation energy against measurement, and it can differ much between functionals and between programs.", "The hull is built from a list of measured and predicted phases of these elements, in the same method. Most of those were relaxed by a learned potential and then loosely by DFT, which in a few left the potential's cell as it was.", "In our tests the cohesive energies of Th to Cm missed by up to 1 eV per atom.", "The states at the Fermi level are averaged over about 0.1 eV.", "The formation energy is relative to fcc Th, α-Np and orthorhombic S₈.", "A partly filled 5f shell has several states in r²SCAN, and a calculation can end in one that is up to 0.1 eV per atom above the lowest, with another gap and another ranking of the magnetic orders. In our tests, r²SCAN's volumes for metals with moments on uranium, plutonium or americium ran from 6% too small to 15% too large.", "The moments on neptunium are the spins alone, without the orbital moment, which opposes the spin and is usually as large or larger. The real moments on neptunium, and their order, may be quite different, and in many such metals they vanish.", "Thorium and neptunium have no stable isotopes, so this crystal is radioactive.", "DFT can miss strong correlation in the 5f bands of neptunium, so the real states at the Fermi level may be quite different.", "r²SCAN can give a metal moments that are too large, or that the real one lacks, and can choose the wrong order."], "structure": {"cell": {"a": 3.999, "c": 19.766}, "sites": [["Th", "3a", 0, 0, 0], ["Np", "3b", 0, 0, 0.5], ["S", "6c", 0, 0, 0.2477]], "relaxed_in": "r²SCAN", "before_relaxation": {"source": "a calculated one from the Alexandria database", "space_group": "R-3m", "cell": {"a": 3.967, "c": 19.518}, "sites": [["Th", "3a", 0, 0, 0], ["Np", "3b", 0, 0, 0.5], ["S", "6c", 0, 0, 0.2452]]}}, "values": {"formation_energy_eV_per_atom": -2.062, "energy_above_hull_meV_per_atom": 0, "cohesive_energy_eV_per_atom": 6.11, "band_gap_eV": 0.0, "states_at_fermi_level_per_eV_per_atom": 0.61, "unenhanced_sommerfeld_coefficient_mJ_per_K2_per_mol_of_atoms": 1.45, "density_g_per_cm3": 9.7, "volume_Å3_per_atom": 22.81, "magnetic_order": "ferromagnetic", "kind_of_order_is_decided_in_this_method": true, "net_moment_μB_per_formula_unit": 4.0, "formation_energy_with_spin_orbit_eV_per_atom": -2.011, "band_gap_with_spin_orbit_eV": 0.0, "states_at_fermi_level_with_spin_orbit_per_eV_per_atom": 0.6, "dimensions_of_bonding": 3, "is_polar": false, "nearest_neighbours_Å": {"Np–S": 2.81, "Th–S": 2.86}, "neighbours": {"Th": "6 S at 2.86 Å and 6 Th at 4.00 Å [ThS₆ octahedron]", "Np": "6 S at 2.81 Å [NpS₆ octahedron]", "S": "3 Np at 2.81 Å and 3 Th at 2.86 Å"}, "shortest_distances_of_other_pairs_Å": {"Np–Np": 4.0}, "lowest_mixture_of_other_formulas": [{"formula": "NpS", "space_group": "Fm-3m", "share_of_atoms": 0.5, "formation_energy_eV_per_atom": -2.067, "structure_is_from": "the Materials Project"}, {"formula": "ThS", "space_group": "Fm-3m", "share_of_atoms": 0.5, "formation_energy_eV_per_atom": -2.041, "structure_is_from": "the Materials Project"}], "energy_above_that_mixture_meV_per_atom": -8}, "notes_on_the_results": {"notes": ["Through its 6 S, Th shares edges with 6 Th and 6 Np, and corners with 6 Np. Through its 6 S, Np shares edges with 6 Th and 6 Np, and corners with 6 Th.", "Another structure of this formula, one built by analogy with a form of ThUS₂, in space group P4/mmm, lies 13 meV per atom above the crystal.", "The relaxed crystal is itself among the listed phases, one built by analogy with a form of ThUS₂."]}, "run_times": {"relaxation_and_ground_state": ["The learned potential PET-OMat, first guess at the structure, which DFT may not use (4 atoms): 11 s on 4 vCPUs (Intel Xeon).", "r²SCAN single point, 13 runs (spin-polarised): from 4 s (4 atoms, 108 k-points, light settings) to 48 s (8 atoms, 196 k-points, light settings) on 4 vCPUs (AMD EPYC), summing to 3.9 min.", "r²SCAN single point, 6 runs (spin-polarised): from 32 s (16 atoms, 128 k-points, light settings) to 6.1 min (8 atoms, 432 k-points) on 16 vCPUs (Intel Xeon), summing to 13 min.", "r²SCAN relaxation (4 atoms, 500 k-points, spin-polarised, 6 steps): 38 s on 4 vCPUs (AMD EPYC).", "r²SCAN relaxation, 5 runs (spin-polarised): from 83 s (8 atoms, 225 k-points, 5 steps) to 4.8 min (8 atoms, 432 k-points, 4 steps) on 16 vCPUs (Intel Xeon), summing to 14 min.", "r²SCAN single point with band energies (4 atoms, 2,704 k-points, bands at 266 k-points, spin-polarised): 29 s on 16 vCPUs (AMD EPYC).", "r²SCAN single point with density of states (4 atoms, 1,728 k-points, spin-polarised): 32 s on 16 vCPUs (Intel Xeon).", "r²SCAN+SOC single point with density of states (4 atoms, 1,728 k-points): 48 s on 16 vCPUs (AMD EPYC).", "Together these used 8.0 vCPU-hours."]}}